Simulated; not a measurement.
{"formula": "LaNiSi2", "space_group": "Cmcm", "property": "vacancy", "of": {"defect": "Si vacancy", "site": ["Si", "4c", 0, 0.4591, 0.25], "charge": 0}, "method": {"name": "r²SCAN supercell, relaxed in a fixed cell", "program": "dft", "known_error": "In 25 pure metals the vacancy's energy was 0.3 eV from the measured one on average and up to 1.1 eV off; no alloy or metallic compound was checked, and of magnetic compounds only two oxides, whose O vacancies were 0.3 and 0.9 eV too high."}, "notes": ["It is in a supercell of 48 atoms that repeats every 9.4 Å.", "In the compound the chemical potential of Si is at most its element's, and wherever it is lower, the vacancy costs less by as much.", "An element's sites are numbered in the order in which the structure lists them."], "structure": {"cell": {"a": 4.229, "b": 16.627, "c": 4.095}, "sites": [["La", "4c", 0, 0.108, 0.25], ["Ni", "4c", 0, 0.3177, 0.25], ["Si", "4c", 0, 0.4591, 0.25], ["Si", "4c", 0, 0.75, 0.25]], "relaxed_in": "r²SCAN", "starting_structure": "a calculated one from the Materials Project"}, "values": {"formation_energy_with_its_atom_put_in_its_element_eV": 1.73, "the_same_with_no_atom_moved_eV": 2.04, "element_as": "Si (space group Fd-3m)", "change_of_net_moment_muB": 0.0}, "ground_state": {"method": "r²SCAN", "program": "dft", "energy_above_hull_meV_per_atom": 0, "magnetic_order": "none"}, "notes_on_the_results": {"notes": ["Of the sites that DFT relaxed, the cheapest is Si1.", "Relaxing moves the nearest atoms: 1 Ni by 0.31 Å outwards; 2 Si by 0.10 Å outwards.", "A learned potential (PET-OMat) gave DFT its first guesses, and found no other low minimum by pushing the atoms around this vacancy. From the undistorted crystal, DFT reached the same energy. Also relaxed: Si2, 0.45 eV higher (its largest move is Ni's 0.16 Å). That comparison is only on the relaxation's coarser k-points."]}, "run_times": {"this_property": ["The learned potential PET-OMat, relaxations of a supercell with a vacancy (47 atoms, 2 defect positions): 34 s on 16 vCPUs (AMD EPYC).", "r²SCAN relaxation in a fixed cell, 4 runs (3×3×3 k-mesh): from 51 s (48 atoms, 4 steps) to 61 s (47 atoms, 5 steps) on 16 vCPUs (AMD EPYC), summing to 3.7 min.", "r²SCAN single point, 10 runs: from 22 s (8 atoms, 1,080 k-points) to 3.4 min (47 atoms, 180 k-points) on 16 vCPUs, summing to 13 min.", "r²SCAN single point (8 atoms, 162 k-points): 15 s on 4 vCPUs (AMD EPYC).", "Together these used 4.6 vCPU-hours.", "Its runs, timed or not, include those on the perfect crystal, but not any shared ones behind its element's energy."]}}